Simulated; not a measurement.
{"conductor": "Ru (hcp)", "boundary": "(11-21)[1-100] symmetric tilt boundary", "disorientation_deg": 35, "guest": "Ni", "series": ["The resistance that guests add to the (11-21)[1-100] symmetric tilt boundary of Ru (hcp)", "The resistance that Ni adds to conductors' grain boundaries"], "method": "Landauer transmission at zero bias between two semi-infinite perfect crystals, from plane-wave PAW DFT in our DFT code, in r²SCAN, PBEsol and LAK (the meta-GGA of Lebeda, Aschebrock and Kümmel), all on one structure. The junction's potential comes from a slab of 77 atoms, with about 15 Å or more of each crystal, k-points that span 38 Å or more, a Gaussian smearing of 0.1 eV and no search for lower electronic states. Each crystal's potential comes from a bulk run of its own. The plane waves fade out smoothly around 480 eV in r²SCAN, 360 eV in PBEsol and 570 eV in LAK. The conductance per area, G, is averaged over the electrons' energies at 300 K, with the atoms at rest, and is summed over 1,044 inequivalent k-points in r²SCAN, which the program refined. With G₁ and G₂ the perfect crystals' ballistic conductances, the specific resistance is 1/G − (1/G₁ + 1/G₂)/2, a formula that takes the arriving electrons' directions to be randomised. 1 fΩ m² is 10⁻¹⁵ Ω m². Those sizes and methods are of the cell with 4.77 guests per nm². The clean boundary has the same cutoffs, in its own repeat.", "structure_found_by": "The clean boundary is flat, ordered and at 0 K. 2,897 trials on interatomic potentials, ranked by the learned potential PET-MAD, proposed its forms. r²SCAN relaxed the best in a periodic bicrystal, whose boundaries are about 13 Å apart, and this is the lowest that ended soundly, or the simplest that ties with it. It was then set between two perfect crystals at r²SCAN's lattice, which were held at the offset of that bicrystal's grains, and r²SCAN relaxed the 20 Å between them again, in a slab with about 7 Å or more of each. At 1.19 guests per nm², a learned potential proposed the guest's sites, r²SCAN relaxed 6 of them, and the lowest sound one was taken. Each denser cell starts from that site in a smaller repeat, with no new search, so it needn't be the lowest form at its coverage, and whether it would form wasn't calculated. Every cell was relaxed as a bicrystal with guests at one of its two boundaries, whose grains could part and slide, and then between perfect crystals as the clean one was. The guests are an ordered array, and not a random one. The dilute guest had no moment over 0.1 μB, so no cell has spin.", "tests": "On 15 ordered grain boundaries in 11 conductors, 25 Å of each crystal in the slab changed the resistance by at most 0.5%. Relaxing a region about 10 Å thicker around each of those boundaries changed its resistance by at most 2%. As a second code, SIESTA with TBtrans repeated 200 of our smaller ordered boundaries in PBEsol, on the same structures and by the same formula. Of those, 95 had a guest, and 183 were drawn at random. It gave no result on 2 more. Our DFT code's whole resistance differed from SIESTA's by a median 1.3%, and by at most 20%. In seven null tests, in which the guest was the host's own atom in a shaken supercell, the resistance came within 1.5% of the clean boundary's, and our margin for a real change is twice that. Without the refined run, what the guests add in the main method moved by a median 0.2% of the clean boundary's resistance, and by at most 3%, in 51 cells of 19 cases. A null test at copper's coherent twin was then 3.6% off, so without that run the margin is 7% at a boundary that reflects under a tenth.", "lab_check": "We found no usable measurement of what a known amount of an impurity adds to a boundary's resistance. On elemental metals' clean boundaries this method missed its lab check, as in earlier studies, since real polycrystals resisted up to several times as much.", "the_dilute_site": {"about": "In r²SCAN, PBEsol and RPBE, on r²SCAN's structures, scaled to each method's lattice, at a fixed length and at 0 K. A negative energy favours the boundary over the guest's lowest site in the bulk. In 20 tests, twice the area moved such an energy by about 0.04 eV on average (3 to 6% of the mean size), and by 0.2 eV at most. The lab check above isn't of these energies.", "sort": "in place of Ru", "distance_from_the_boundary's_plane_A": 0.75, "segregation_energy_eV": {"r²SCAN": -0.41, "PBEsol": -0.42, "RPBE": -0.37}}, "by_coverage": [{"guests_per_nm2": 1.19, "guests'_spacing_along_their_rows_and_between_those_A": [9.4, 9.0], "doubts": ["Some of these results are doubtful; see the notes after them."], "results": {"r²SCAN": {"specific_resistance_fOhm_m2": 0.436, "conductance_per_fOhm_m2": 0.9308, "perfect_crystal's_ballistic_conductance_per_fOhm_m2": 1.57, "percent_of_channels_reflected": 40.6, "program's_estimate_of_the_k_sum's_error_in_the_conductance_percent": 0.8}, "PBEsol": {"specific_resistance_fOhm_m2": 0.438, "conductance_per_fOhm_m2": 0.9271, "perfect_crystal's_ballistic_conductance_per_fOhm_m2": 1.56, "percent_of_channels_reflected": 40.6, "program's_estimate_of_the_k_sum's_error_in_the_conductance_percent": 0.8}, "LAK": {"specific_resistance_fOhm_m2": 0.437, "conductance_per_fOhm_m2": 0.9304, "perfect_crystal's_ballistic_conductance_per_fOhm_m2": 1.57, "percent_of_channels_reflected": 40.7, "program's_estimate_of_the_k_sum's_error_in_the_conductance_percent": 0.8}}, "clean_boundary's_specific_resistance_fOhm_m2": {"r²SCAN": 0.396, "PBEsol": 0.398, "LAK": 0.398}, "added_resistance_fOhm_m2": {"r²SCAN": 0.04, "PBEsol": 0.04, "LAK": 0.04}, "added_as_percent_of_the_clean": {"r²SCAN": 10, "PBEsol": 10, "LAK": 10}, "agreement": "All 3 methods with a value have it raise the resistance, by 10%.", "in_r²SCAN": {"guest's_neighbours_within_1.25_times_its_shortest_bonds_A": {"Ru": [2.51, 2.54, 2.54, 2.59, 2.61, 2.63, 2.64, 2.65, 2.68, 2.7, 3.01]}, "widening_over_the_clean_boundary_A": -0.02, "grains'_slide_from_the_start_A": 0.16, "largest_change_in_a_distance_under_3.5_A_from_the_start_A": 0.23, "guest's_Bader_charge_e": 0.02}, "notes_on_the_results": {"doubts": ["In r²SCAN and PBEsol and LAK this cell or the clean one lacks the second, refined self-consistent run, so their difference is less sure."]}}, {"guests_per_nm2": 2.39, "guests'_spacing_along_their_rows_and_between_those_A": [5.0, 8.3], "doubts": ["Some of these results are doubtful; see the notes after them."], "results": {"r²SCAN": {"specific_resistance_fOhm_m2": 0.457, "conductance_per_fOhm_m2": 0.914, "perfect_crystal's_ballistic_conductance_per_fOhm_m2": 1.57, "percent_of_channels_reflected": 41.7, "program's_estimate_of_the_k_sum's_error_in_the_conductance_percent": 0.8}, "PBEsol": {"specific_resistance_fOhm_m2": 0.459, "conductance_per_fOhm_m2": 0.9091, "perfect_crystal's_ballistic_conductance_per_fOhm_m2": 1.56, "percent_of_channels_reflected": 41.8, "program's_estimate_of_the_k_sum's_error_in_the_conductance_percent": 0.8}, "LAK": {"specific_resistance_fOhm_m2": 0.457, "conductance_per_fOhm_m2": 0.9149, "perfect_crystal's_ballistic_conductance_per_fOhm_m2": 1.57, "percent_of_channels_reflected": 41.8, "program's_estimate_of_the_k_sum's_error_in_the_conductance_percent": 0.8}}, "clean_boundary's_specific_resistance_fOhm_m2": {"r²SCAN": 0.396, "PBEsol": 0.398, "LAK": 0.398}, "added_resistance_fOhm_m2": {"r²SCAN": 0.061, "PBEsol": 0.062, "LAK": 0.059}, "added_as_percent_of_the_clean": {"r²SCAN": 15, "PBEsol": 16, "LAK": 15}, "agreement": "All 3 methods with a value have it raise the resistance, by 15% to 16%.", "in_r²SCAN": {"guest's_neighbours_within_1.25_times_its_shortest_bonds_A": {"Ru": [2.5, 2.54, 2.55, 2.59, 2.6, 2.62, 2.65, 2.65, 2.7, 2.7, 3.02]}, "widening_over_the_clean_boundary_A": -0.04, "grains'_slide_from_the_start_A": 0.14, "largest_change_in_a_distance_under_3.5_A_from_the_start_A": 0.18, "guest's_Bader_charge_e": 0.03}, "notes_on_the_results": {"doubts": ["In r²SCAN and PBEsol and LAK this cell or the clean one lacks the second, refined self-consistent run, so their difference is less sure."]}}, {"guests_per_nm2": 4.77, "guests'_spacing_along_their_rows_and_between_those_A": [4.7, 4.5], "doubts": ["Some of these results are doubtful; see the notes after them."], "results": {"r²SCAN": {"specific_resistance_fOhm_m2": 0.438, "conductance_per_fOhm_m2": 0.9308, "perfect_crystal's_ballistic_conductance_per_fOhm_m2": 1.57, "percent_of_channels_reflected": 40.7, "program's_estimate_of_the_k_sum's_error_in_the_conductance_percent": 0.6}, "PBEsol": {"specific_resistance_fOhm_m2": 0.443, "conductance_per_fOhm_m2": 0.9236, "perfect_crystal's_ballistic_conductance_per_fOhm_m2": 1.56, "percent_of_channels_reflected": 41.0, "program's_estimate_of_the_k_sum's_error_in_the_conductance_percent": 0.6}, "LAK": {"specific_resistance_fOhm_m2": 0.434, "conductance_per_fOhm_m2": 0.9347, "perfect_crystal's_ballistic_conductance_per_fOhm_m2": 1.57, "percent_of_channels_reflected": 40.6, "program's_estimate_of_the_k_sum's_error_in_the_conductance_percent": 0.6}}, "clean_boundary's_specific_resistance_fOhm_m2": {"r²SCAN": 0.396, "PBEsol": 0.398, "LAK": 0.398}, "added_resistance_fOhm_m2": {"r²SCAN": 0.042, "PBEsol": 0.046, "LAK": 0.036}, "added_as_percent_of_the_clean": {"r²SCAN": 11, "PBEsol": 12, "LAK": 9}, "agreement": "All 3 methods with a value have it raise the resistance, by 9% to 12%.", "in_r²SCAN": {"guest's_neighbours_within_1.25_times_its_shortest_bonds_A": {"Ru": [2.47, 2.54, 2.57, 2.58, 2.6, 2.6, 2.66, 2.66, 2.68, 2.75, 3.0]}, "widening_over_the_clean_boundary_A": -0.09, "grains'_slide_from_the_start_A": 0.11, "largest_change_in_a_distance_under_3.5_A_from_the_start_A": 0.23, "guest's_Bader_charge_e": 0.03}, "notes_on_the_results": {"doubts": ["In r²SCAN and PBEsol and LAK this cell or the clean one lacks the second, refined self-consistent run, so their difference is less sure."]}}], "the_boundary": {"about": "In r²SCAN, for the clean boundary in the periodic bicrystal. A bond joins atoms within 3.24 Å. An atom is disturbed if its neighbours lie, as a root mean square, over a tenth of the shortest bond from their places in either grain.", "lattice_constants_A": [2.704, 2.704, 4.262], "energy_J_m2": 0.995, "excess_volume_A3_per_A2": 0.05, "repeat's_area_A2": 20.9, "the_boundary's_plane_is": "no mirror or glide plane", "disturbed_atoms_per_nm2": 23.9, "net_bonds_missing_per_nm2": 0.0, "shortest_distances_A": {"bicrystal": {"Ru–Ru": 2.52}, "bulk": {"Ru–Ru": 2.64}}}, "structure_at_4.77_guests_per_nm2": {"guest's_place_among_the_atoms_between_counted_from_0": 14, "repeat_in_the_plane_A": [[4.6836, 0.0, 0.0], [-2.3418, 4.4716, 0.0]], "lower_crystal": {"fills_the_heights_below_A": 2.933, "vectors_A": [[4.6836, 0.0, 0.0], [-2.3418, 4.4716, 0.0], [-2.3418, 0.4088, 1.2888]], "atoms_A": [["Ru", 0.977, 1.903, 5.833], ["Ru", 2.539, -0.128, 6.477]]}, "atoms_between_A": [["Ru", 0.976, 1.087, 3.256], ["Ru", 0.196, 3.529, 3.901], ["Ru", 3.317, 1.498, 4.543], ["Ru", 2.539, 3.938, 5.192], ["Ru", 0.976, 1.907, 5.836], ["Ru", 0.197, 4.348, 6.475], ["Ru", 3.321, 2.316, 7.128], ["Ru", 0.194, 0.278, 7.76], ["Ru", 0.972, 2.72, 8.402], ["Ru", 2.535, 0.695, 9.053], ["Ru", -1.346, 3.144, 9.707], ["Ru", 0.184, 1.11, 10.337], ["Ru", 0.998, 3.533, 10.97], ["Ru", 2.518, 1.534, 11.627], ["Ni", -1.25, 3.975, 12.165], ["Ru", 0.059, 1.875, 12.867], ["Ru", 1.404, 4.016, 13.567], ["Ru", 2.277, 1.599, 14.212], ["Ru", -0.909, 3.618, 14.784], ["Ru", -0.06, 1.188, 15.466], ["Ru", 1.471, 3.222, 16.11], ["Ru", 2.252, 0.773, 16.749], ["Ru", -0.869, 2.806, 17.382], ["Ru", -0.088, 0.363, 18.046], ["Ru", 1.473, 2.393, 18.689], ["Ru", -0.088, 4.423, 19.327], ["Ru", -0.871, 1.985, 19.971], ["Ru", 2.252, 4.017, 20.613], ["Ru", 1.472, 1.578, 21.256], ["Ru", -0.09, 3.609, 21.903], ["Ru", 3.816, 1.166, 22.549]], "upper_crystal": {"fills_the_heights_above_A": 22.872, "vectors_A": [[-4.6836, 0.0, 0.0], [2.3418, -4.4716, 0.0], [2.3418, -0.4088, 1.2888]], "atoms_A": [["Ru", 3.813, -2.08, 18.683], ["Ru", 2.252, -0.049, 19.327]]}}, "run_times": ["r²SCAN relaxation between two leads, in our DFT code (53 atoms): 9 s on one H200.", "r²SCAN relaxation of a bicrystal and its third vector, in our DFT code, 4 runs (80 to 160 atoms): 49 to 534 s each on 32 vCPUs (AMD EPYC, Intel Xeon).", "r²SCAN relaxation between two leads, in our DFT code, 3 runs (53 to 212 atoms): 66 to 1,083 s each on 32 vCPUs (AMD EPYC, Intel Xeon).", "r²SCAN transmission in our DFT code, 4 runs (77 to 308 atoms): 582 to 23,210 s each on 32 vCPUs (AMD EPYC, Intel Xeon).", "PBEsol transmission in our DFT code, 4 runs (77 to 308 atoms): 778 to 7,977 s each on 32 vCPUs (Intel Xeon).", "LAK transmission in our DFT code, 4 runs (77 to 308 atoms): 670 to 30,720 s each on 32 vCPUs (AMD EPYC, Intel Xeon).", "r²SCAN relaxation of a bicrystal and its third vector, in our DFT code, 2 runs (40 atoms): 31 to 101 s each on 16 vCPUs (AMD EPYC)."]}